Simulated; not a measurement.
{"formula": "SbO2F", "space_group": "Cc", "property": "Seebeck coefficient against doping and temperature", "of": {"carriers": "electrons"}, "method": {"name": "Boltzmann equation at a constant relaxation time, on r²SCAN's bands with spin–orbit coupling", "program": "The DFT code and BoltzTraP2 26.3.1", "known_error": "In our only tests with gaps over 1 eV in r²SCAN, on three oxides and TiCoSb, whose gaps reach 2.2 eV, it fell short of all 14 measured coefficients, typically by a third."}, "notes": ["BoltzTraP2 interpolated the bands from 214 k-points that symmetry leaves distinct, and misses further points near the edges by about 1 meV.", "Each mass is that of one parabolic band with as many electrons and the same conductivity or Seebeck coefficient.", "The values without an axis are for grains of all orientations side by side. In so low a symmetry the axes are the conductivity's principal ones, which are found anew at each doping and temperature.", "While one sign of carrier conducts, the coefficient depends on how the relaxation time changes with energy, and not on its length. The second set of values has scattering in proportion to the density of states, which in doped crystals missed measurements by more, nearly always falling short, and sometimes had the wrong sign.", "The highest power factor is sought among the dopings of 10¹⁷ to 10²¹ per cm³ that give the coefficient the carriers' own sign, and leave the Fermi level within 0.5 eV of the gap.", "Doping only moves the Fermi level in the static crystal's bands, which is crude at 10²¹ per cm³. Phonon drag and polarons are left out, and whether the crystal can be so doped or so heated isn't calculated.", "The remaining notes are on the crystal's structure and ground state.", "The gap in r²SCAN is typically 20 to 30% too narrow, by our tests."], "caution": "Some of these results are doubtful; see the notes after them.", "structure": {"cell": {"a": 8.618, "b": 5.17, "c": 5.468, "beta": 124.58}, "sites": [["Sb", "4a", 0, 0.2185, 0], ["O", "4a", 0.0665, 0.0781, 0.7489], ["O", "4a", 0.2403, 0.3804, 0.2622], ["F", "4a", 0.4315, 0.0559, 0.7495]], "relaxed_in": "r²SCAN", "starting_structure": "a calculated one from the Materials Project"}, "values": {"net_doping_per_cm3": [1e+18, 1e+19, 1e+20, 1e+21], "seebeck_coefficient_microvolt_per_K": {"300 K": [-400, -209, -67, null], "600 K": [-491, -296, -123, null], "900 K": [-546, -349, -166, null]}, "seebeck_coefficient_with_scattering_by_density_of_states_microvolt_per_K": {"300 K": [-349, -165, -41, null], "600 K": [-440, -246, -84, null], "900 K": [-492, -296, -119, null]}, "seebeck_coefficient_by_axis_microvolt_per_K": {"best conducting": {"300 K": [-400, -210, -68, null], "600 K": [-492, -297, -125, null], "900 K": [-548, -351, -168, null]}, "second": {"300 K": [-399, -209, -66, null], "600 K": [-490, -294, -122, null], "900 K": [-544, -347, -164, null]}, "third": {"300 K": [-399, -209, -67, null], "600 K": [-490, -295, -123, null], "900 K": [-545, -348, -166, null]}}, "conductivity_over_relaxation_time_1e18_per_ohm_m_s": {"300 K": [0.057, 0.57, 5.4, null], "600 K": [0.055, 0.55, 5.2, null], "900 K": [0.053, 0.53, 5.1, null]}, "conductivity_over_relaxation_time_by_axis_1e18_per_ohm_m_s": {"best conducting": {"300 K": [0.068, 0.67, 6.4, null], "600 K": [0.066, 0.65, 6.3, null], "900 K": [0.063, 0.63, 6.1, null]}, "second": {"300 K": [0.055, 0.54, 5.0, null], "600 K": [0.052, 0.52, 4.9, null], "900 K": [0.05, 0.49, 4.7, null]}, "third": {"300 K": [0.05, 0.49, 4.6, null], "600 K": [0.048, 0.47, 4.5, null], "900 K": [0.046, 0.45, 4.4, null]}}, "fermi_level_above_the_conduction_band_bottom_eV": {"300 K": [-0.05, 0.02, 0.15, null], "600 K": [-0.17, -0.04, 0.14, null], "900 K": [-0.3, -0.11, 0.11, null]}, "conductivity_mass_in_electron_masses": {"300 K": [0.49, 0.49, 0.53, null], "600 K": [0.51, 0.51, 0.54, null], "900 K": [0.53, 0.53, 0.55, null]}, "seebeck_mass_in_electron_masses": {"300 K": [0.48, 0.48, 0.5, null], "600 K": [0.49, 0.49, 0.5, null], "900 K": [0.5, 0.5, 0.51, null]}, "highest_power_factor_over_relaxation_time_1e10_W_per_m_K2_s": {"300 K": 2.9, "600 K": 8.0, "900 K": 14}, "doping_at_that_power_factor_per_cm3": {"300 K": 3e+19, "600 K": 9e+19, "900 K": 2e+20}, "seebeck_coefficient_at_that_power_factor_microvolt_per_K": {"300 K": -130, "600 K": -133, "900 K": -133}, "gap_of_these_bands_eV": 2.19}, "ground_state": {"method": "r²SCAN", "program": "dft", "energy_above_hull_meV_per_atom": 24, "magnetic_order": "none"}, "notes_on_the_results": {"notes": ["The bands have a gap of 2.19 eV, against a gap of 2.19 eV without spin–orbit coupling.", "Within 0.3 eV of their bottom, the conduction bands have minima at Γ (one valley).", "A null Seebeck coefficient at one doping is where the Fermi level would lie over 0.5 eV beyond the gap, which wasn't calculated.", "The remaining notes are on the crystal's structure and ground state.", "The crystal lies 24 meV per atom above another structure of this formula, one from our own calculations in space group P2_1/c, whose strongest bonds, judged by their lengths, form layers."]}, "run_times": {"this_property": ["r²SCAN+SOC single point with band energies, 3 runs (8 atoms, 100 k-points): from 8 s (bands at 42 k-points) to 12 s (bands at 92 k-points) on 16 vCPUs (AMD EPYC), summing to 32 s.", "BoltzTraP2, band interpolation and Boltzmann transport (8 atoms, 14 bands, 214 irreducible k-points): 16 s on 4 vCPUs (Intel Xeon).", "BoltzTraP2, band interpolation and search for valleys (8 atoms, 14 bands, 214 irreducible k-points): 6 s on 4 vCPUs (Intel Xeon).", "Together these used 10 vCPU-minutes."]}}